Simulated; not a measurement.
{"what": "The passage of one Sn atom through monolayer 1T-ZrS₂ with two S vacancies, one in each face and as close as they can be.", "series": ["Metals through monolayer 1T-ZrS₂ with two S vacancies, one in each face and as close as they can be (the metal changes)", "Sn through openings in monolayer 1T-ZrS₂ (the opening changes)", "Sn through sheets with two chalcogen vacancies, one in each face and as close as they can be (the sheet changes)"], "method": "Plane-wave PAW DFT in our DFT code, with a smooth cutoff about 330 eV, Gaussian smearing of 0.01 eV, a dipole correction and a search for lower electronic states at each minimum and top. Structures, and every value that names no other method, are from r²SCAN+rVV10 on Γ alone, at its own lattice constant. The values of HSE06+rVV10, rev-vdW-DF2, RPBE are single points at those structures, and not their own minima or saddles. HSE06's rVV10 has our DFT code's own fitted damping. RPBE has no dispersion. Each value under energies includes the change that r²SCAN+rVV10 gave on a Γ-centred 3×3 k-mesh. The periodic cell is neutral, with one guest, and the sheet free-standing, with no substrate, metal film or field. Energies are static, with no zero-point or thermal terms, and with collinear spin and no spin–orbit coupling.", "search": "The learned potential PET-MAD-S 1.6 proposed the structures: it dropped the atom on up to ten spots of each face (or of one, where they're alike) and put it at 16 random places in the sheet, all within 3.4 Å of the defect's middle, and relaxed 8 ways through, of which 3 had their minima relaxed in DFT. The minima and tops given here were then relaxed in r²SCAN+rVV10, with every atom free and the cell fixed, the tops by a climbing elastic band. The atom was also dropped into the widest channel in r²SCAN+rVV10 itself. The path is the lowest over all those hops, which may be joined through copies by symmetry. Hops that looked far lower than the highest weren't climbed. No path was tried on which the atom stays behind in place of one of the sheet's, so a lower route may exist. Bands were split at their relaxed dips, which then count as stops. The landings and the path were chosen on the coarser k-mesh. In choosing the deepest minimum, one more within 0.15 eV of the lowest was also compared on the finer one.", "lab_check": "The barriers are unchecked, as we found no measured one for a metal's passage through a known opening. Against related measurements, mostly on supported sheets or bulk crystals, r²SCAN+rVV10 missed two of our marks. Taking a top under the free atom's energy plus 0.3 eV as passable, it gave 4 of 5 reported outcomes (3 of them inferred with DFT's help), but not the only one that was blocked, Au at bilayer silica. For K on graphene it gave a binding 46% (0.46 eV) stronger, and a height just over 7% lower, than those on graphite, against marks of 25% and 7%. It met our marks on 6 bond lengths in graphene's holes (1.2% off on average; 4 are EXAFS fits of N-doped carbon powders) and on adatoms' sites and magnetism (5 of 6 right, but not Co's site).", "known_errors": "The search can miss a lower path or minimum. A second one, with other random starts and twice the effort, moved 5 of 58 random cases' barriers by over 0.1 eV: one down by 0.4 eV (53%), and four up by 8 to 14%. Another learned potential led DFT to a barrier over 0.1 eV lower in 2 of 27 (by 4 to 5%), and to such a deeper minimum in 1 of 28 (by 7% of its binding). Cells about twice as large moved 10 barriers by 0.05 eV on average (1.5% of their mean, but 45% of the smallest), and their binding energies by up to 7%, though the cases that depend most on the k-mesh weren't among them. In 4 cases VASP, on the same structures, differed by up to 0.02 eV in the barrier (at most 8%) and up to 0.13 eV in the binding energy (29% of that one).", "definitions": "A minimum counts if the guest has pulled none of the sheet's atoms from its place and lies within 4.2 Å of the defect's axis, or else only where no other was found. A landing is the lowest such one that an atom dropped from that side relaxed into, which can lie within the sheet, or at which the proposed paths stopped at over 1.9 Å from the middle on that side, if the way from there has the same top. A barrier is the path's top over that landing, so it leaves out the energy to get away again afterwards. The binding energy is the free atom's and the empty sheet's, less that of the deepest minimum that counts, which needn't lie on the path. A height is over the sheet's middle plane, as that lies about the atom. The solid metal is β-Sn.", "doubts": ["Some of these results are doubtful; see the notes after them."], "empty_sheet": {"cell": "Zr16S30", "unstrained_lattice_constant_A": 3.678, "faces_are_alike": true, "widest_straight_channel_radius_to_the_nuclei_A": 2.24, "cell_moment_muB": {"r²SCAN+rVV10": 2.0, "HSE06+rVV10": 2.0, "rev-vdW-DF2": 2.0, "RPBE": 2.0}, "about_the_moments": "On the finer k-mesh r²SCAN+rVV10 gives the cell 2.22 μB, so these moments, and the splitting of any levels, come partly from the coarser one.", "highest_filled_and_lowest_empty_level_from_the_upper_vacuum_eV": {"r²SCAN+rVV10": [-5.22, -5.12], "HSE06+rVV10": [-5.25, -4.98]}, "about": "This is the lowest form that was found from starts near the plain cut. One whose atoms have hopped to other sites could be lower.", "largest_move_as_the_opening_relaxed_A": 0.41}, "free_atom_moment_muB": {"r²SCAN+rVV10": 2.0, "HSE06+rVV10": 2.0, "rev-vdW-DF2": 2.0, "RPBE": 2.0}, "outcome": "In r²SCAN+rVV10 the cell's moment is 4 μB at the upper landing and 0 at the top, so the barrier assumes that the spin changes freely on the way.", "energies": {"barrier_from_above_eV": {"r²SCAN+rVV10": 0.58, "HSE06+rVV10": 0.24, "rev-vdW-DF2": 0.65, "RPBE": 0.96}, "binding_energy_eV": {"r²SCAN+rVV10": 2.89, "HSE06+rVV10": 2.93, "rev-vdW-DF2": 2.87, "RPBE": 2.25}, "top_over_the_free_atom_eV": {"r²SCAN+rVV10": -2.32, "HSE06+rVV10": -2.69, "rev-vdW-DF2": -2.22, "RPBE": -1.29}, "deepest_minimum_over_the_solid_metal_eV": {"r²SCAN+rVV10": 0.5}, "top_over_the_solid_metal_eV": {"r²SCAN+rVV10": 1.07}, "deepest_minimum_over_an_adatom_on_the_perfect_sheet_eV": {"r²SCAN+rVV10": -0.45, "HSE06+rVV10": -0.6, "rev-vdW-DF2": -0.19, "RPBE": -0.16}, "top_over_an_adatom_on_the_perfect_sheet_eV": {"r²SCAN+rVV10": 0.13, "HSE06+rVV10": -0.36, "rev-vdW-DF2": 0.45, "RPBE": 0.8}}, "agreement": {"barrier_from_above": "The 4 functionals span 0.72 eV (124% of r²SCAN+rVV10's value), and agree on the sign.", "binding_energy": "The 4 functionals span 0.68 eV (24% of r²SCAN+rVV10's value), and agree on the sign.", "top_over_the_free_atom": "The 4 functionals span 1.40 eV (60% of r²SCAN+rVV10's value), and agree on the sign."}, "rates": {"about": "log₁₀ of the passages a second of an atom at the upper landing, by Arrhenius's law with an assumed, and not calculated, attempt frequency of 10¹³ per second. It leaves out getting away on the far side, and the atom's leaving by easier ways.", "at_100_C": {"r²SCAN+rVV10": 5.2, "HSE06+rVV10": 9.8, "rev-vdW-DF2": 4.2, "RPBE": 0.0, "spread_in_decades": 9.7}, "at_400_C": {"r²SCAN+rVV10": 8.7, "HSE06+rVV10": 11.2, "rev-vdW-DF2": 8.1, "RPBE": 5.8, "spread_in_decades": 5.4}}, "landing_from_above": {"height_A": 2.62, "nearest_neighbours_A": {"S": [2.64, 2.65], "Zr": [3.1]}, "guest_hirshfeld_moment_muB": 0.01, "guest_bader_charge_e": 0.41, "largest_move_of_a_sheet_atom_A": 0.37, "cell_moment_muB": {"r²SCAN+rVV10": 4.0, "HSE06+rVV10": 4.0, "rev-vdW-DF2": 2.0, "RPBE": 4.0}, "about_the_moments": "On the finer k-mesh r²SCAN+rVV10 gives the cell 1.97 μB, so these moments, and the splitting of any levels, come partly from the coarser one.", "highest_filled_and_lowest_empty_level_from_the_upper_vacuum_eV": {"r²SCAN+rVV10": [-5.05, -4.92], "HSE06+rVV10": [-5.1, -4.77]}}, "top_of_the_path": {"height_A": -0.0, "nearest_neighbours_A": {"Zr": [2.7, 2.7, 3.23, 3.23]}, "guest_hirshfeld_moment_muB": 0.0, "guest_bader_charge_e": -0.45, "largest_move_of_a_sheet_atom_A": 0.89, "cell_moment_muB": {"r²SCAN+rVV10": 2.0, "HSE06+rVV10": 2.0, "rev-vdW-DF2": 0.0, "RPBE": 0.0}, "about_the_moments": "On the finer k-mesh r²SCAN+rVV10 gives the cell 1.12 μB, so these moments, and the splitting of any levels, come partly from the coarser one.", "highest_filled_and_lowest_empty_level_from_the_upper_vacuum_eV": {"r²SCAN+rVV10": [-5.3, -5.19], "HSE06+rVV10": [-5.34, -5.04]}, "energy_of_bending_the_sheet_alone_eV": 1.66}, "path": {"about": "From above to below, in r²SCAN+rVV10, without the finer mesh. Energies count from the landing from above, and the images' include the smearing's entropy.", "steps": [{"minimum_eV": 0.0, "height_A": 2.62, "nearest_neighbours_A": {"S": [2.64, 2.65], "Zr": [3.1]}}, {"hop": "climbed", "top_eV": 0.46, "images_height_A": [2.62, 2.57, 2.3, 2.24, 2.42], "images_eV": [0.02, 0.07, 0.46, 0.44, 0.11], "images_cell_moment_muB": [2.0, 0.0, 0.0, 0.0, 0.0]}, {"minimum_eV": 0.11, "height_A": 2.42, "nearest_neighbours_A": {"S": [2.65, 2.65], "Zr": [3.33, 3.34]}}, {"hop": "climbed", "top_eV": 0.76, "images_height_A": [2.42, 2.28, 1.58, 0.78, -0.0, -0.9, -1.56, -2.22, -2.42], "images_eV": [0.11, 0.3, 0.48, 0.68, 0.76, 0.64, 0.49, 0.33, 0.11], "images_cell_moment_muB": [0, 0, 0, 0, 0, 0, 0, 0, 0]}, {"minimum_eV": 0.11, "height_A": -2.42, "nearest_neighbours_A": {"S": [2.65, 2.65], "Zr": [3.33, 3.34]}}, {"hop": "a copy of another by symmetry", "top_eV": 0.46, "images_height_A": [-2.42, -2.24, -2.3, -2.57, -2.62], "images_eV": [0.11, 0.44, 0.46, 0.07, 0.02], "images_cell_moment_muB": [0.0, 0.0, 0.0, 0.0, 2.0]}, {"minimum_eV": 0.0, "height_A": -2.62, "nearest_neighbours_A": {"S": [2.64, 2.65], "Zr": [3.1]}}], "crosses_this_far_from_the_axis_A": 0.0, "higher_paths_tops_eV": [0.97]}, "structures": {"about": "Cartesian positions in Å, from r²SCAN+rVV10, of the guest and of 24 of the sheet's atoms about its way.", "cell": [[14.714, 0.0, 0.0], [-7.357, 12.742, 0.0], [0.0, 0.0, 17.0]], "empty": ["Zr -1.08 1.88 0.00", "Zr -2.81 4.87 0.00", "S -0.90 3.76 1.49", "S -2.80 2.66 -1.49", "Zr 2.81 -4.87 0.00", "Zr 1.08 -1.88 0.00", "S 2.80 -2.66 1.49", "S 0.90 -3.76 -1.49", "Zr 3.03 1.75 -0.27", "S 4.54 0.57 1.35", "S 2.62 -0.50 -1.39", "Zr 0.93 4.80 -0.05", "S 2.76 3.65 1.35", "S 0.88 2.52 -1.39", "Zr 4.62 -1.59 -0.05", "S 4.75 2.74 -1.58", "S -4.75 -2.74 1.58", "Zr -4.62 1.59 0.05", "S -2.62 0.50 1.38", "S -4.54 -0.57 -1.35", "Zr -0.93 -4.80 0.05", "Zr -3.03 -1.75 0.27", "S -0.88 -2.52 1.39", "S -2.76 -3.65 -1.35"], "landing_from_above": ["Sn 2.08 1.20 2.35", "Zr -0.97 1.76 -0.02", "Zr -2.79 4.83 0.07", "S -0.82 3.67 1.47", "S -2.78 2.63 -1.40", "Zr 2.79 -4.83 0.07", "Zr 1.04 -1.72 -0.02", "S 2.77 -2.55 1.47", "S 0.89 -3.72 -1.40", "Zr 2.89 1.67 -0.61", "S 4.42 0.60 1.27", "S 2.66 -0.61 -1.60", "Zr 0.89 4.82 -0.13", "S 2.73 3.53 1.27", "S 0.80 2.61 -1.61", "Zr 4.62 -1.64 -0.13", "S 4.82 2.78 -1.65", "S -4.74 -2.73 1.59", "Zr -4.61 1.60 0.13", "S -2.59 0.52 1.44", "S -4.53 -0.55 -1.32", "Zr -0.92 -4.79 0.13", "Zr -3.00 -1.73 0.28", "S -0.85 -2.50 1.44", "S -2.74 -3.64 -1.32"], "top_of_the_path": ["Sn 0.00 0.00 0.00", "Zr -1.13 2.33 -0.77", "Zr -2.85 4.97 -0.18", "S -0.91 3.79 1.16", "S -3.17 2.91 -1.93", "Zr 2.85 -4.97 0.18", "Zr 1.13 -2.33 0.77", "S 3.17 -2.91 1.93", "S 0.91 -3.79 -1.16", "Zr 2.76 1.65 -0.21", "S 4.49 0.64 1.44", "S 2.46 -0.77 -0.98", "Zr 0.94 4.94 -0.17", "S 2.61 3.64 1.33", "S 1.06 2.87 -1.79", "Zr 4.59 -1.65 0.23", "S 4.60 2.64 -1.49", "S -4.60 -2.64 1.49", "Zr -4.59 1.65 -0.23", "S -2.46 0.77 0.98", "S -4.49 -0.64 -1.44", "Zr -0.94 -4.94 0.17", "Zr -2.76 -1.65 0.20", "S -1.06 -2.87 1.79", "S -2.61 -3.64 -1.33"]}, "notes_on_the_results": {"doubts": ["The finer k-mesh moved r²SCAN+rVV10's barrier from 0.76 to 0.58 eV, so it probably depends on the cell's size too. On that mesh the guest leaves a band partly filled, which at this coverage costs an energy that a lone atom wouldn't pay."]}, "run_times": ["relaxation with r²SCAN+rVV10 in our DFT code (3 atoms): 7 s on 8 vCPUs (AMD EPYC).", "starting structures, relaxed by the learned potential PET-MAD-S 1.6 (46 atoms): 48 s on 4 vCPUs (AMD EPYC).", "r²SCAN+rVV10 relaxations in our DFT code, with searches for lower electronic states, 24 runs (46 to 47 atoms): 164 to 660 s each on 16 vCPUs (AMD EPYC, Intel Xeon).", "a search for resting places and paths, by the learned potential PET-MAD-S 1.6 (47 atoms): 336 s on 8 vCPUs (AMD EPYC).", "r²SCAN+rVV10 climbing elastic band in our DFT code, with a search for lower electronic states at its top, 6 runs (47 atoms): 171 to 1,654 s each on 16 vCPUs (AMD EPYC, Intel Xeon).", "single points in our DFT code, with searches for lower electronic states, by r²SCAN+rVV10, rev-vdW-DF2, RPBE, 5 runs (1 to 47 atoms): 109 to 1,792 s each on 16 vCPUs (AMD EPYC, AMD EPYC 9755, Intel Xeon).", "HSE06+rVV10 single point in our DFT code, started from r²SCAN+rVV10's, with searches for lower electronic states, 2 runs (47 atoms): 27 to 43 s each on one H100.", "single points in our DFT code, with searches for lower electronic states, by r²SCAN+rVV10 (46 atoms): 88 s on 16 vCPUs (AMD EPYC).", "HSE06+rVV10 single point in our DFT code, started from r²SCAN+rVV10's, with searches for lower electronic states, 2 runs (1 to 46 atoms): 22 to 54 s each on one H200.", "r²SCAN+rVV10 relaxation of the solid metal in our DFT code (2 atoms): 19 s on 8 vCPUs (AMD EPYC)."]}